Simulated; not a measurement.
{"formula": "La2ZnPtO6", "space_group": "P2_1/c", "property": "point defect", "of": {"defect": "Li on Zn's site"}, "method": {"name": "r²SCAN supercell at one k-point, searched from several starting structures in PBEsol, corrected for its size, and set against HSE06's band edges", "program": "VASP 6.6.1, with our DFT code for the band edges and the permittivity, and pydefect 0.10.1 for the correction", "known_error": "Twenty-four acceptors' levels were 0.26 eV from measured ones on average, and mostly too deep, and localised holes were up to 0.8 eV too deep; formation energies were 0.5 eV off for Schottky and Frenkel pairs, nearly all in halides, and a like calculation of neutral oxygen vacancies was 0.8 eV off."}, "notes": ["Charges from +1 to −1 were calculated, in a supercell of 80 atoms whose images lie 11.2 Å apart. There, at one mean-value k-point, away from Γ, VASP relaxed ten defect structures with PBEsol, and then, with r²SCAN, the best at each charge that the defect held. A relaxation stops, often at its first step in the second functional, once it is predicted to gain under 4 meV more in the first or 8 meV in the second, and that gain is counted. One that runs out of steps may have up to 50 meV left. The size correction (after Kumagai and Oba) uses a static permittivity of 20 to 21 by axis.", "Only the nearest neighbours are listed, so longer bonds may be left out. In such a compound of Pt, HSE06's gap may be too wide as well as too narrow, and the levels' depths err with it. The edges' error also passes into the formation energies of charged states, and of those with a shallow or localised carrier.", "The remaining notes are on the crystal's structure and ground state.", "The gap of an oxide of Zn, Cd, In or tetravalent Sn in r²SCAN is often half the real one."], "caution": "Some of these results are doubtful; see the notes after them.", "values": {"host_band_gap_eV": 3.35, "stable_charges": [0, -1], "further_charges_may_be_stable": true, "transition_levels": [{"charges": "0/-1", "above_valence_band_eV": 0.43, "below_conduction_band_eV": 2.91, "kind": "hole localised at the defect"}], "formation_energy_with_fermi_level_at_valence_band_top_eV": {"0": 0.51, "-1": 0.94}, "formation_energy_with_fermi_level_in_mid_gap_eV": -0.73, "growth_for_these_energies": {"favours_the_defect": "most", "chemical_potentials_from_elements_at_0_K_eV": {"Li": -2.68, "Zn": -2.38}, "in_equilibrium_with": ["O₂ gas at 1000 K and 1 bar", "solid La₂Pt₂O₅ (structure by analogy)", "solid Li₂PtO₃ from the Materials Project", "solid LiLa₃PtO₇ (structure by analogy)"]}, "unpaired_electrons": {"0": 1, "-1": 0}, "capture_of_a_carrier": {"charge_before": 0, "captures": "electron", "zero_phonon_line_eV": 2.91, "relaxation_energy_eV": 0.6, "mean_phonon_energy_meV": 65, "huang_rhys_factor": 9.4, "classical_barrier_to_nonradiative_capture_eV": 2.2, "emission_peak_if_radiative_eV": 2.31, "emission_width_at_300_K_eV": 0.51}}, "structure": {"cell": {"a": 5.591, "b": 5.7, "c": 9.703, "beta": 125.19}, "sites": [["La", "4e", 0.2607, 0.0494, 0.7495], ["Zn", "2a", 0, 0, 0], ["Pt", "2d", 0.5, 0, 0.5], ["O", "4e", 0.1648, 0.0213, 0.2525], ["O", "4e", 0.2553, 0.7037, 0.0464], ["O", "4e", 0.3462, 0.2106, 0.0475]], "relaxed_in": "r²SCAN", "starting_structure": "a calculated one from the Open Quantum Materials Database"}, "ground_state": {"method": "r²SCAN", "program": "our DFT code", "energy_above_hull_meV_per_atom": 0, "magnetic_order": "none"}, "notes_on_the_results": {"notes": ["Aligned by the mean electrostatic potential, HSE06's valence-band top lies 0.87 eV below r²SCAN's, and its conduction-band bottom 0.42 eV above r²SCAN's, whose gap is 2.06 eV with the supercell's settings. These values leave out spin–orbit coupling, which narrows the ground state's gap by 0.10 eV. Unless it is said below, a deep level stays put while those edges move, so its depth changes by that edge's shift.", "At the level (0/−1) the hole is localised on a single Pt (one with 6 O neighbours). Its energy is taken from the orbital that it empties, in the distorted cell with that orbital filled, since r²SCAN would spread it out, and moves with the valence-band top from r²SCAN to HSE06. It isn't known whether the defect can turn positive, since no starting structure put a second hole into the first one's distortion.", "At a charge of −1, it has 6 O at 2.05 to 2.13 Å, where Zn had 6 O at 2.07 to 2.09 Å. At a charge of 0 the defect has the localised hole. 49% of its orbital is on one Pt, with 37% in all on four O nearby. The Pt's 6 bonds to O, of 2.03 Å, shorten by between 0.01 and 0.07 Å.", "At a charge of 0 the defect can capture an electron from the conduction-band bottom, which frees 2.91 eV. The atoms then move, by 2.1 amu^½ Å in mass-weighted distance, and give 0.60 eV to phonons, so the emission peaks at 2.31 eV. Of that relaxation, 0.23 eV is the correction for the cell's size, mostly for the ions' polarisation beyond it. The motion and its forces are only those within the cell. By the forces that set off that motion, the phonons' mean energy is 65 meV, and so the Huang–Rhys factor is 9.4. That makes the band 0.47 eV wide at half its height in the cold, and 0.51 eV at 300 K. The two states' parabolas cross 2.2 eV up, which is the classical barrier to capture without light. Any error in HSE06's gap passes into these energies. Stiff modes rule the phonons' mean energy, so the Huang–Rhys factor is a lower bound. The electron is taken from its band's edge, though by this method it first traps itself in this crystal, by 0.44 eV, which would lower the zero-phonon line by as much. In our tests in GaN, this method's emission peaks were 0.15 to 0.9 eV too low.", "Not every starting structure settled in the search for a distortion that traps a hole at a charge of −1, so a lower state at a charge of 0 may have been missed.", "By this method a hole also traps itself in the perfect crystal, by perhaps 0.25 eV, so no more than the rest of its depth binds it to the defect.", "O₂ is taken as no richer than at 1000 K and 1 bar, and all else is at 0 K. With the Fermi level less than 2.41 eV below the conduction-band bottom its energy is below zero, so it would form until it had pushed the Fermi level back."]}, "run_times": {"this_property": ["Our DFT code, r²SCAN single point (20 atoms, 36 k-points): 14 s on 4 vCPUs (AMD EPYC).", "Our DFT code, HSE06 single point (20 atoms, 32 k-points): 90 s on 16 vCPUs (AMD EPYC).", "Our DFT code, r²SCAN single point with band energies (20 atoms, 72 k-points, bands at 4 k-points): 20 s on 4 vCPUs (AMD EPYC).", "Our DFT code, r²SCAN DFPT Γ-point phonons, permittivity and Born charges with their ground state (20 atoms, 75 k-points, further k-points of its own for the field's response): 84 s on 16 vCPUs (AMD EPYC).", "pydefect, finite-size charge corrections, 15 runs: 2 to 5 s each on 4 vCPUs, summing to 40 s.", "Its runs, timed or not, include those on the perfect crystal, and any on an element, but not those behind its hull of competing phases."]}}